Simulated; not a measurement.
{"formula": "BaMg(CO3)2", "space_group": "R-3c", "property": "point defect", "of": {"defect": "La on Ba's site"}, "method": {"name": "DD-RSH-CAM supercell at one k-point, with the atoms held where r²SCAN left them after a search in PBEsol, and corrected for its size", "program": "VASP 6.6.1, with our DFT code for the band gap and the permittivities, and pydefect 0.10.1 for the correction", "known_error": "Seventeen donors' levels were 0.19 eV from measured ones on average, but the six deeper than 0.1 eV were 0.4 off and the worst 1.7."}, "notes": ["Charges from +1 to −3 were calculated, in a supercell of 80 atoms whose images lie 10.0 Å apart. There, at one mean-value k-point, away from Γ, VASP relaxed 19 defect structures with PBEsol, and then, with r²SCAN, the best at each charge that the defect held. A relaxation stops, often at its first step in the second functional, once it is predicted to gain under 4 meV more in the first or 8 meV in the second, and that gain is counted. One that runs out of steps may have up to 50 meV left. The size correction (after Kumagai and Oba) uses a static permittivity of 8.6 to 13.8 by axis.", "Where La has a partly filled d or f shell, its levels are less sure, since its structures and spins come from semilocal functionals, and a hybrid too can misplace such a shell.", "This La has its usual valence at a charge of +1, so at −2 and −3 the last electrons may be trapped on the host's atoms beside it. Only the nearest neighbours are listed, so longer bonds may be left out.", "The remaining notes are on the crystal's structure and ground state.", "The gap in r²SCAN is typically 20 to 30% too narrow, by our tests."], "caution": "Some of these results are doubtful; see the notes after them.", "structure": {"cell": {"a": 5.025, "c": 33.491}, "sites": [["Ba", "6a", 0, 0, 0.25], ["Mg", "6b", 0, 0, 0], ["C", "12c", 0, 0, 0.1306], ["O", "36f", 0.0418, 0.482, 0.2962]], "relaxed_in": "r²SCAN", "starting_structure": "a calculated one from the Materials Project"}, "values": {"host_band_gap_eV": 9.07, "stable_charges": [1, 0, -1, -2, -3], "transition_levels": [{"charges": "+1/0", "above_valence_band_eV": 6.85, "below_conduction_band_eV": 2.21}, {"charges": "0/-1", "above_valence_band_eV": 6.94, "below_conduction_band_eV": 2.13}, {"charges": "-1/-2", "above_valence_band_eV": 7.66, "below_conduction_band_eV": 1.41}, {"charges": "-2/-3", "above_valence_band_eV": 7.91, "below_conduction_band_eV": 1.16}]}, "ground_state": {"method": "r²SCAN", "program": "our DFT code", "energy_above_hull_meV_per_atom": 1, "magnetic_order": "none"}, "notes_on_the_results": {"notes": ["VASP then ran DD-RSH-CAM on five of the defect's structures and on the perfect cell, with the atoms held. Those are the states that were stable in r²SCAN or might become so, with any other spin that lay lowest in PBEsol but that neither of the two could hold, and the hybrid hasn't tested any other charge. The valence-band top is the perfect cell's highest level, moved by r²SCAN's step from its k-point to the true top, and the gap of 9.1 eV is DD-RSH-CAM's by our DFT code. DD-RSH-CAM's share of exact exchange falls from 100% at short range to 37% at long range, which is the inverse of the crystal's electronic permittivity, and is half way between at 0.3 Å.", "As the Fermi level rises through the gap, the defect's charge goes from +1 to 0, then −1, then −2, then −3. (+1/0) lies 6.85 eV above the valence-band top and 2.21 eV below the conduction-band bottom. (0/−1) lies 6.94 eV above the valence-band top and 2.13 eV below the conduction-band bottom. (−1/−2) lies 7.66 eV above the valence-band top and 1.41 eV below the conduction-band bottom. (−2/−3) lies 7.91 eV above the valence-band top and 1.16 eV below the conduction-band bottom.", "Counting from the valence-band top, the study from r²SCAN's energies, in HSE06's gap of 6.3 eV, has (+1/0) at 4.70 eV; (0/−1) at 4.71 eV; (−1/−3) at 5.70 eV. That puts (+1/0) 1.58 eV, (0/−1) 1.57 eV and (−1/−3) 0.58 eV below HSE06's conduction-band bottom.", "At a charge of +1, it has 12 O at 2.60 to 3.13 Å and 6 C at 3.20 to 3.25 Å, where Ba had 12 O at 2.79 to 3.12 Å and 6 C at 3.30 Å. At a charge of 0, with one unpaired electron and 60% of the atoms' spin on one C, it has 9 O at 2.46 to 2.85 Å and 5 C at 3.02 to 3.49 Å, where Ba had 12 O at 2.79 to 3.12 Å and 6 C at 3.30 Å (of which 1 C is now 3.60 Å away and 3 O are now 3.34 to 3.64 Å away), and lies 0.4 Å off the site. At a charge of −1, it has 8 O at 2.05 to 3.28 Å and 4 C at 3.08 to 3.44 Å, where Ba had 12 O at 2.79 to 3.12 Å and 6 C at 3.30 Å (of which 2 C are now 3.52 to 3.85 Å away and 4 O are now 3.16 to 3.81 Å away), and lies 0.6 Å off the site, and one O atom has moved 0.9 Å off its site. At a charge of −2, with one unpaired electron and 60% of the atoms' spin on one C, it has 7 O at 2.46 to 2.98 Å and 4 C at 2.76 to 3.11 Å, where Ba had 12 O at 2.79 to 3.12 Å and 6 C at 3.30 Å (of which 3 C are now 3.57 to 3.72 Å away and 5 O are now 3.01 to 3.74 Å away), and lies 0.6 Å off the site. At a charge of −3, it has 6 O at 2.35 to 3.08 Å and 4 C at 2.77 to 3.21 Å, where Ba had 12 O at 2.79 to 3.12 Å and 6 C at 3.30 Å (of which 3 C are now 3.56 to 3.88 Å away and 6 O are now 3.00 to 3.90 Å away), and lies 0.7 Å off the site.", "At a charge of −1, DD-RSH-CAM leaves a force of 1.5 eV/Å, net of any in the perfect cell, on an atom, so that state might gain up to some tenths of an eV by relaxing.", "The charge 0 is stable by only 0.05 eV, which is within this method's error, so it may not be stable at all. In the study in r²SCAN, the last electron at a charge of −1, −2 and −3 is bound hardly more deeply, if at all, than one that traps itself in the perfect crystal, which gains 1.67 eV with its self-interaction avoided. So it may belong or pass to the host, and those charges may not be stable. In our tests on nine oxides of Zn, Cd or main-group metals, DD-RSH-CAM's gap was always wider than the measured one, by 0.7 eV on average. So this gap may be too wide, and levels may lie nearer one edge or both than is given."]}, "run_times": {"this_property": ["Our DFT code, r²SCAN DFPT permittivity and Born charges with their ground state (20 atoms, 49 k-points, further k-points of its own for the field's response): 14 s on 16 vCPUs (AMD EPYC).", "Our DFT code, RPA@r²SCAN dielectric matrix at one q-point with its ground state (20 atoms, 4 k-points, 1,018 empty bands, 150 eV screening cutoff): 15 s on 16 vCPUs (AMD EPYC).", "Our DFT code, DD-RSH-CAM single point (20 atoms, 25 k-points): 30 s on 16 vCPUs (AMD EPYC).", "Our DFT code, r²SCAN single point (20 atoms, 49 k-points): 8 s on 4 vCPUs (AMD EPYC).", "Our DFT code, HSE06 single point (20 atoms, 25 k-points): 23 s on 16 vCPUs (AMD EPYC).", "Our DFT code, r²SCAN single point with band energies (20 atoms, 100 k-points, bands at 4 k-points): 11 s on 4 vCPUs (AMD EPYC).", "Our DFT code, r²SCAN DFPT Γ-point phonons, permittivity and Born charges with their ground state (20 atoms, 49 k-points, further k-points of its own for the field's response): 29 s on 16 vCPUs (AMD EPYC).", "pydefect, finite-size charge corrections, 24 runs: 2 to 4 s each on 4 vCPUs, summing to 54 s.", "Its runs, timed or not, include those on the perfect crystal, and the semilocal search for the defect's structures."]}}